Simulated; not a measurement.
{"formula": "KNaNpO3", "space_group": "P2_1/m", "property": "relaxed structure and formation energy", "method": {"name": "r²SCAN+U (U = 1 eV on Np)", "program": "dft", "known_error": "On 18 oxides and halides of Np and Pu in our tests, each left out of the fit of its elements' energies, it missed measured formation enthalpies by 0.04 eV per atom on average, but, partly against estimated enthalpies, it put some halides 0.05 to 0.27 too low."}, "notes": ["A learned potential took the relaxation's first steps, and DFT finished it. No distortion of lower symmetry was looked for, except any that an order of spins or orbitals brings, so the crystal may be unstable against one.", "The values with spin–orbit coupling rest on a further run, with no atom moved and the spins started along c. All the others leave it out.", "The hull is built from a list of measured and predicted phases of these elements, in the same method. Most of those were relaxed by a learned potential and then loosely by DFT, which in a few left the potential's cell as it was.", "The energies of the metals with a U, and of O₂, F₂ and Cl₂, each have a shift that is fitted to measured formation enthalpies.", "A label such as O1 counts that element's sites, in the structure's order.", "The formation energy is relative to bcc K, bcc Na, Np's fitted energy and O₂'s fitted energy.", "Our list of phases has no other structure of this formula, so none was compared.", "The moments on neptunium are the spins alone, without the orbital moment, which opposes the spin and is usually as large or larger. The real moments on neptunium, and their order, may be quite different, or they may vanish.", "Neptunium has no stable isotope, so this crystal is radioactive.", "The formation energy isn't corrected for spin–orbit coupling.", "In our tests on NpO₂ and PuO₂, the gap in r²SCAN+U was 0.9 to 1.4 eV too narrow (against the measured gaps in McCleskey et al., J. Appl. Phys. 113, 013515, 2013).", "r²SCAN+U can choose the wrong magnetic order, or give one to a crystal that really has none."], "caution": "Some of these results are doubtful; see the notes after them.", "structure": {"cell": {"a": 6.603, "b": 3.53, "c": 8.479, "beta": 90.93}, "sites": [["K", "2e", 0.065, 0.25, 0.3248], ["Na", "2e", 0.7305, 0.25, 0.0106], ["Np", "2e", 0.4319, 0.25, 0.6807], ["O", "2e", 0.1725, 0.25, 0.8157], ["O", "2e", 0.4291, 0.25, 0.1862], ["O", "2e", 0.6804, 0.25, 0.4837]], "relaxed_in": "r²SCAN+U (U = 1 eV on Np)", "before_relaxation": {"source": "a calculated one from the Alexandria database", "space_group": "P2_1/m", "cell": {"a": 6.762, "b": 3.499, "c": 8.587, "beta": 92.83}, "sites": [["K", "2e", 0.0608, 0.25, 0.3212], ["Na", "2e", 0.7089, 0.25, 0.0173], ["Np", "2e", 0.4392, 0.25, 0.6736], ["O", "2e", 0.1944, 0.25, 0.8076], ["O", "2e", 0.4233, 0.25, 0.1914], ["O", "2e", 0.6791, 0.25, 0.4897]]}}, "values": {"formation_energy_eV_per_atom": -2.597, "energy_above_hull_meV_per_atom": 69, "band_gap_eV": 1.78, "gap_is_direct": false, "least_direct_gap_eV": 1.8, "density_g_per_cm3": 5.83, "volume_Å3_per_atom": 16.47, "magnetic_order": "ferromagnetic", "kind_of_order_is_decided_in_this_method": false, "net_moment_μB_per_formula_unit": 3.0, "band_gap_with_spin_orbit_eV": 1.74, "dimensions_of_bonding": 3, "is_polar": false, "nearest_neighbours_Å": {"Np–O": 2.08, "Na–O": 2.38, "K–O": 2.63}, "neighbours": {"K": "6 O at 2.63 to 2.91 Å", "Na": "5 O (2 at 2.38, 1 at 2.50 and 2 at 2.64 Å) [NaO₅ square pyramid]", "Np": "6 O (1 at 2.08, 2 at 2.28 and 3 at 2.36 Å) [NpO₆ octahedron, uneven bonds, angles 78 to 101°]", "O1": "1 Np at 2.08 Å, 2 Na at 2.38 Å and 2 K at 2.63 Å", "O2": "2 Np at 2.28 Å, 3 Na (1 at 2.50 and 2 at 2.64 Å) and 1 K at 2.69 Å", "O3": "3 Np at 2.36 Å and 3 K (1 at 2.89 and 2 at 2.91 Å)"}, "shortest_distances_of_other_pairs_Å": {"Na–Np": 3.35, "K–Na": 3.43, "Na–Na": 3.52, "K–K": 3.53, "Np–Np": 3.53, "K–Np": 3.73}, "lowest_mixture_of_other_formulas": [{"formula": "K3NaNp2O6", "space_group": "C2/c", "share_of_atoms": 0.667, "formation_energy_eV_per_atom": -2.661, "structure_is_by_analogy": true}, {"formula": "Na2NpO3", "space_group": "C2/m", "share_of_atoms": 0.333, "formation_energy_eV_per_atom": -2.675, "structure_is_from": "Alexandria"}], "energy_above_that_mixture_meV_per_atom": 69}, "notes_on_the_results": {"notes": ["Through its 5 O, Na shares edges with 4 Na and 3 Np, and corners with 2 Np. Through its 6 O, Np shares edges with 3 Na and 4 Np, and corners with 2 Na. That count leaves out K.", "The magnetic order is undecided, since the lowest states are too close to rank with confidence.", "Occupations of the f shells' natural orbitals, out of 1 for each spin, with U = 1 eV on Np: Np, majority 0.99 × 3, 0.18, 0.13, 0.11, 0.00 and minority 0.13, 0.10, 0.08, 0.04 × 2, 0.03, 0.00. These 5f orbitals are found without spin–orbit coupling, which would mix them, so the real states are combinations of them.", "The electrons with a U may settle in several states, and this is the lowest that a search found in this cell.", "The band gap is indirect, from the zone-boundary point k = (0, 0, 0.5) to the zone-boundary point k = (0.5, 0, −0.5). Both edges of the gap belong to the majority spin. The least direct gap within one spin lies at the zone-boundary point k = (0.5, 0, −0.5). Here k is in the reciprocal axes of the conventional cell."]}, "run_times": {"relaxation_and_ground_state": ["The learned potential PET-OMat, first guess at the structure, which DFT may not use (12 atoms): 14 s on 4 vCPUs (AMD EPYC).", "r²SCAN+U single point, 13 runs: from 24 s (12 atoms, 48 k-points, light settings) to 3.0 min (12 atoms, 48 k-points, spin-polarised) on 4 vCPUs (Intel Xeon), summing to 16 min.", "r²SCAN+U single point, 9 runs (spin-polarised): from 18 s (24 atoms, 24 k-points, light settings) to 2.1 min (48 atoms, 16 k-points, light settings) on 16 vCPUs (Intel Xeon), summing to 6.4 min.", "r²SCAN+U search for the lowest filling of the orbitals, 2 runs (12 atoms, 18 k-points, spin-polarised, light settings): 45 to 82 s each on 4 vCPUs (Intel Xeon).", "r²SCAN+U relaxation (12 atoms, 48 k-points, spin-polarised, 13 steps): 1.9 min on 16 vCPUs (Intel Xeon).", "r²SCAN+U single point with band energies, 2 runs (12 atoms, 192 k-points, spin-polarised): 49 s (bands at 119 k-points) and 50 s (bands at 46 k-points) on 16 vCPUs (Intel Xeon).", "r²SCAN+U single point with band energies (12 atoms, 36 k-points, bands at 20 k-points, spin-polarised): 1.7 min on 4 vCPUs (Intel Xeon).", "r²SCAN+U+SOC single point with band energies (12 atoms, 36 k-points, bands at 20 k-points): 71 s on 16 vCPUs (Intel Xeon).", "Together these used 4.3 vCPU-hours."]}}